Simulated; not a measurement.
{"formula": "TlSr2CoO5", "space_group": "Cmc2_1", "property": "electric field gradients and quadrupole couplings", "method": {"name": "r²SCAN+U (U = 2.3 eV on Co)", "program": "dft", "known_error": "In our tests on 74 crystals, none a known magnet or with a U, 83 quadrupole couplings lay typically 10% from the measured ones, but small ones can be far off, and in four salts with nearly degenerate d orbitals Fe's Mössbauer splittings were mostly 1.6 to 3 times too large."}, "notes": ["The gradients are for atoms at rest. Vzz is the tensor's principal value of largest size. A coupling is the size of eQVzz/h, for the isotope's tabulated quadrupole moment Q (Stone, IAEA, INDC(NDS)-0833, 2021). A site's number counts its element's sites in the structure's order.", "Spin–orbit coupling is left out, which can move the gradients at and beside Tl. In our tests it moved some heavy elements' by next to nothing, and Bi's in Bi₂Se₃ by over half.", "We haven't compared a gradient at Tl with measurement, so the known error doesn't cover it.", "The gradients are those of the magnetic state, whose order, uneven filling of the orbitals or slight distortion can give a site a gradient or an asymmetry that the structure's symmetry forbids. Where it makes a site's atoms differ, the largest is given. An NQR line leaves out the hyperfine field of that order, which would split it.", "The remaining notes are on the crystal's structure and ground state.", "In our tests on oxides, the gap in r²SCAN with a U missed measured ones by 0.5 eV on average, and was about as often too wide as too narrow.", "r²SCAN+U can choose the wrong magnetic order, or give one to a crystal that really has none."], "caution": "Some of these results are doubtful; see the notes after them.", "values": {"sites": {"Tl": {"Vzz_1e21_V_per_m2": 11.3, "asymmetry": 0.55}, "Sr1": {"Vzz_1e21_V_per_m2": -6.13, "asymmetry": 0.69, "isotope": "87Sr", "quadrupole_coupling_size_MHz": 45.2, "highest_NQR_line_MHz": 7.24}, "Sr2": {"Vzz_1e21_V_per_m2": 3.63, "asymmetry": 0.57, "isotope": "87Sr", "quadrupole_coupling_size_MHz": 26.8, "highest_NQR_line_MHz": 4.35}, "Co": {"Vzz_1e21_V_per_m2": 13.7, "asymmetry": 0.76, "Vzz_axis": "towards a neighbouring O", "isotope": "59Co", "quadrupole_coupling_size_MHz": 139, "highest_NQR_line_MHz": 28.0}, "O1": {"Vzz_1e21_V_per_m2": -4.61, "asymmetry": 0.85, "isotope": "17O", "quadrupole_coupling_size_MHz": 2.86, "highest_NQR_line_MHz": 0.774}, "O2": {"Vzz_1e21_V_per_m2": -7.48, "asymmetry": 0.57, "isotope": "17O", "quadrupole_coupling_size_MHz": 4.63, "highest_NQR_line_MHz": 1.31}, "O3": {"Vzz_1e21_V_per_m2": -2.8, "asymmetry": 0.96, "isotope": "17O", "quadrupole_coupling_size_MHz": 1.73, "highest_NQR_line_MHz": 0.461}, "O4": {"Vzz_1e21_V_per_m2": 9.7, "asymmetry": 0.24, "isotope": "17O", "quadrupole_coupling_size_MHz": 6.01, "highest_NQR_line_MHz": 1.78}, "O5": {"Vzz_1e21_V_per_m2": 3.82, "asymmetry": 0.66, "isotope": "17O", "quadrupole_coupling_size_MHz": 2.37, "highest_NQR_line_MHz": 0.662}}}, "structure": {"cell": {"a": 3.436, "b": 13.966, "c": 10.529}, "sites": [["Tl", "4a", 0, 0.2086, 0], ["Sr", "4a", 0, 0.1044, 0.3373], ["Sr", "4a", 0, 0.1441, 0.7064], ["Co", "4a", 0, 0.4754, 0.5748], ["O", "4a", 0, 0.0405, -0.006], ["O", "4a", 0, 0.2828, 0.3556], ["O", "4a", 0, 0.3285, 0.6369], ["O", "4a", 0, 0.3719, 0.02], ["O", "4a", 0, 0.49, 0.2372]], "relaxed_in": "r²SCAN+U (U = 2.3 eV on Co)", "starting_structure": "a calculated one from the Alexandria database"}, "ground_state": {"method": "r²SCAN+U", "program": "dft", "energy_above_hull_meV_per_atom": 37, "magnetic_order": "antiferromagnetic"}, "notes_on_the_results": {"notes": ["By Löwdin's projections, Co's d orbitals hold 6.98 electrons, and dxy + dx²−y² − (dxz + dyz)/2 − dz² is +0.60, with z along the axis of Vzz. These counts move charge from anions to cations, so they compare only between sites with like neighbours, and to about 0.03 electron. A positive imbalance makes Vzz more positive, but uneven p orbitals, which aren't counted, often outweigh it.", "Where the asymmetry is near 1, Vzz's sign and axis say little.", "The remaining notes are on the crystal's structure and ground state.", "The electrons with a U may settle in several states, and this is the lowest that a search found in this cell."]}, "run_times": {"this_property": ["r²SCAN+U single point with electric field gradients (36 atoms, 90 k-points, spin-polarised): 2.7 min on 16 vCPUs (Intel Xeon).", "r²SCAN+U single point (36 atoms, 90 k-points, spin-polarised): 96 s on 16 vCPUs (Intel Xeon).", "Together these used 68 vCPU-minutes."]}}